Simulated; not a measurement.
{"formula": "KPbBeBr5", "space_group": "C2/c", "property": "orbital make-up of the electronic states", "method": {"name": "r²SCAN+rVV10, with Löwdin's projections of the states", "program": "our DFT code", "known_error": "In our tests on 61 crystals, our DFT code and VASP agreed within 0.05 eV on a centre and 1 point on a share nine times in ten, but another choice of orbitals often changes a share by 10 to 60% of itself, and typically moves a centre by 0.1 eV, or by 0.3 for an early metal's d and 0.7 for a metal's p."}, "notes": ["Our DFT code projects the states on free atoms' orbitals, made orthogonal by Löwdin's method, and our own script averages over energy, so counts and shares are approximate.", "A shell's centre is the mean energy of the middle 80% of its filled states, over all its element's atoms, and its marks are the means around their 10% and 90% points. Its count includes its share of the bonds, so a formally empty shell has one too.", "Energies are from the valence-band top, and states are counted down to −17 eV. A shell may have gaps between its marks, so its centre is a mean and needn't be a level. Weight in a distant band can pull a mark far out, and the centre too.", "The shares of the highest filled and the lowest empty state are means over any states that are degenerate with them. Those within 0.3 eV can differ, since a flatter band nearby can outweigh that state.", "The rest of the states lies in shells that aren't named, such as most elements' outer s, or in no orbital, as between the atoms. Most metals' empty p shells aren't projected on, so their neighbours' counts and shares take in part of that weight.", "These states are calculated without spin–orbit coupling, which would split Br 4p and Pb 6p.", "The remaining notes are on the crystal's structure and ground state.", "Without spin–orbit coupling, the gap in r²SCAN+rVV10 of a halide of Tl or Pb is typically about 10% too narrow.", "With spin–orbit coupling a gap in r²SCAN+rVV10 is usually too narrow, so it needn't be nearer the real one than the gap without."], "structure": {"cell": {"a": 9.27, "b": 12.36, "c": 10.132, "beta": 114.6}, "sites": [["K", "4e", 0, 0.3659, 0.25], ["Pb", "4a", 0, 0, 0], ["Be", "4e", 0, 0.6876, 0.25], ["Br", "4e", 0, 0.1128, 0.25], ["Br", "8f", 0.1306, 0.2137, 0.6566], ["Br", "8f", 0.1611, 0.4157, 0.9305]], "relaxed_in": "r²SCAN+rVV10", "starting_structure": "a calculated one from the Alexandria database"}, "values": {"filled_shells": {"K 3p": {"electrons_per_atom": 6.0, "centre_eV": -12.6, "lower_mark_eV": -12.7, "upper_mark_eV": -12.5}, "Pb 6s": {"electrons_per_atom": 2.0, "centre_eV": -6.54, "lower_mark_eV": -7.9, "upper_mark_eV": -0.6}, "Pb 6p": {"electrons_per_atom": 1.4, "centre_eV": null, "lower_mark_eV": null, "upper_mark_eV": -1.6}, "Br 4p": {"electrons_per_atom": 5.4, "centre_eV": -1.86, "lower_mark_eV": -3.6, "upper_mark_eV": -0.8}}, "shares_within_0.3_eV_of_the_valence_band_top_percent": {"Br 4p": 81, "Pb 6s": 16, "Pb 6p": 1, "the rest": 2}, "shares_within_0.3_eV_of_the_conduction_band_bottom_percent": {"Pb 6p": 68, "Br 4p": 11, "the rest": 21}, "shares_of_the_highest_filled_state_percent": {"Br 4p": 81, "Pb 6s": 18, "the rest": 2}, "shares_of_the_lowest_empty_state_percent": {"Pb 6p": 70, "Br 4p": 11, "the rest": 19}}, "ground_state": {"method": "r²SCAN+rVV10", "program": "our DFT code", "energy_above_hull_meV_per_atom": 57, "magnetic_order": "none"}, "notes_on_the_results": {"notes": ["Part of Pb 6p lies far down, among the s bands, which pull its lower mark down to −13.7 eV, and can pull its centre too, which comes out at −3.81 eV, so neither is given as a value.", "The highest energy at which K 3p holds most of the states is −12.52 eV, and the next band begins 4.95 eV above that."]}, "run_times": {"this_property": ["Our DFT code, r²SCAN+rVV10 single point with density of states (16 atoms, 48 k-points, 384-point k-mesh for the density of states): 56 s on 16 vCPUs (Intel Xeon)."]}}